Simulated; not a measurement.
{"formula": "Mg3Al14O24", "space_group": "Cm", "property": "dielectric response", "method": {"name": "r²SCAN perturbation theory, at 0 K", "program": "dft", "known_error": "In our tests against measurements, in r²SCAN, electronic permittivities of main-group and closed-shell compounds were typically 4% too high (65 crystals), and static ones under 20 were 4% off (85, mostly measured at room temperature)."}, "notes": ["The indices and the reflectance, at normal incidence, hold well below the gap and above the vibrations, and the polarisability is by Clausius and Mossotti's relation. A single permittivity is a mean over directions, and the single index and the reflectance follow from the mean electronic permittivity. The principal indices are listed lowest first, and the birefringence is their spread.", "Tensors have x along a and y in the plane of a and b, and a Born tensor is that of the atom at its site's listed position, with a row for each direction of the field. An element's sites are numbered in the structure's order.", "The listed frequencies are harmonic, at Γ and transverse, with each degenerate set given once. Stability away from Γ wasn't calculated.", "The static permittivity is for a cell that keeps its shape, so it leaves out any part from a piezoelectric strain.", "The remaining notes are on the crystal's structure and ground state.", "The gap in r²SCAN is typically 20 to 30% too narrow, by our tests."], "values": {"static_permittivity": 8.34, "electronic_permittivity": 2.93, "ionic_permittivity": 5.4, "refractive_index": 1.71, "principal_refractive_indices": [1.707, 1.715, 1.717], "birefringence": 0.01, "reflectance_below_the_gap": 0.069, "electronic_polarisability_Å3_per_formula_unit": 36.0, "static_permittivity_tensor": [[8.23, 0, -0.19], [0, 8.23, 0], [-0.19, 0, 8.54]], "electronic_permittivity_tensor": [[2.91, 0, 0], [0, 2.94, 0], [0, 0, 2.95]], "born_charges_e": [{"site": "Mg1", "mean": 2.1, "tensor": [[2.15, 0, -0.02], [0, 2.06, 0], [0, 0, 2.08]]}, {"site": "Mg2", "mean": 2.02, "tensor": [[2.11, 0, -0.02], [0, 2.03, 0], [-0.04, 0, 1.91]]}, {"site": "Mg3", "mean": 2.04, "tensor": [[2.09, 0, 0.01], [0, 2.0, 0], [0, 0, 2.03]]}, {"site": "Al1", "mean": 2.88, "tensor": [[2.61, 0, 0.29], [0, 2.94, 0], [0.25, 0, 3.09]]}, {"site": "Al2", "mean": 2.83, "tensor": [[2.94, 0, 0.01], [0, 2.91, 0], [-0.04, 0, 2.65]]}, {"site": "Al3", "mean": 2.88, "tensor": [[2.61, 0, 0.14], [0, 2.92, 0], [0.17, 0, 3.12]]}, {"site": "Al4", "mean": 2.82, "tensor": [[3.31, 0, -0.13], [0, 2.52, 0], [-0.17, 0, 2.62]]}, {"site": "Al5", "mean": 2.78, "tensor": [[2.93, 0, -0.08], [0, 2.61, 0], [-0.06, 0, 2.79]]}, {"site": "Al6", "mean": 2.85, "tensor": [[2.81, 0, 0.17], [0, 2.7, 0], [0.18, 0, 3.04]]}, {"site": "Al7", "mean": 2.76, "tensor": [[2.87, 0, -0.11], [0, 2.64, 0], [-0.06, 0, 2.78]]}, {"site": "Al8", "mean": 2.82, "tensor": [[3.17, 0, -0.09], [0, 2.67, 0], [-0.09, 0, 2.64]]}, {"site": "Al9", "mean": 2.83, "tensor": [[2.68, 0.16, -0.02], [0.14, 3.06, -0.24], [0.01, -0.17, 2.74]]}, {"site": "Al10", "mean": 2.9, "tensor": [[2.58, -0.06, 0.05], [-0.06, 3.08, 0.1], [0.05, 0.1, 3.04]]}, {"site": "Al11", "mean": 2.88, "tensor": [[2.52, -0.03, -0.02], [0, 3.07, -0.09], [-0.03, -0.15, 3.04]]}, {"site": "O1", "mean": -1.89, "tensor": [[-1.88, 0, 0.02], [0, -1.95, 0], [-0.02, 0, -1.84]]}, {"site": "O2", "mean": -1.92, "tensor": [[-1.85, 0, -0.03], [0, -1.96, 0], [-0.03, 0, -1.96]]}, {"site": "O3", "mean": -1.89, "tensor": [[-1.8, 0, -0.46], [0, -2.01, 0], [-0.46, 0, -1.85]]}, {"site": "O4", "mean": -1.84, "tensor": [[-1.72, 0, -0.25], [0, -2.06, 0], [-0.25, 0, -1.73]]}, {"site": "O5", "mean": -1.92, "tensor": [[-1.86, 0, -0.02], [0, -1.92, 0], [-0.01, 0, -1.97]]}, {"site": "O6", "mean": -1.98, "tensor": [[-2.25, 0, 0.1], [0, -1.89, 0], [0.08, 0, -1.79]]}, {"site": "O7", "mean": -1.97, "tensor": [[-1.94, 0, -0.17], [0, -1.83, 0], [-0.16, 0, -2.14]]}, {"site": "O8", "mean": -1.9, "tensor": [[-1.92, 0, 0.02], [0, -1.86, 0], [0.05, 0, -1.91]]}, {"site": "O9", "mean": -1.98, "tensor": [[-2.26, 0, 0.04], [0, -1.8, 0], [0.05, 0, -1.87]]}, {"site": "O10", "mean": -1.99, "tensor": [[-2.24, 0, 0.04], [0, -1.8, 0], [0.08, 0, -1.92]]}, {"site": "O11", "mean": -1.91, "tensor": [[-1.9, 0, 0.07], [0, -1.91, 0], [0.08, 0, -1.92]]}, {"site": "O12", "mean": -1.96, "tensor": [[-1.9, 0, -0.16], [0, -1.85, 0], [-0.17, 0, -2.14]]}, {"site": "O13", "mean": -1.9, "tensor": [[-1.91, -0.03, -0.04], [-0.02, -1.9, 0], [-0.02, -0.02, -1.87]]}, {"site": "O14", "mean": -1.91, "tensor": [[-1.94, -0.03, 0.01], [-0.05, -1.9, 0.01], [0, -0.01, -1.89]]}, {"site": "O15", "mean": -1.88, "tensor": [[-1.61, -0.35, 0.12], [-0.36, -1.98, 0.06], [0.13, 0.06, -2.06]]}, {"site": "O16", "mean": -1.89, "tensor": [[-1.92, 0.02, 0.01], [0.05, -1.88, -0.01], [-0.01, 0.01, -1.87]]}, {"site": "O17", "mean": -1.97, "tensor": [[-1.87, 0.06, 0.04], [0.05, -2.13, -0.16], [0.03, -0.14, -1.91]]}, {"site": "O18", "mean": -1.88, "tensor": [[-1.59, 0.36, 0.16], [0.36, -1.99, -0.07], [0.14, -0.06, -2.07]]}], "infrared_active_frequencies_cm-1": [156, 177, 189, 209, 225, 226, 232, 234, 236, 249, 259, 260, 265, 269, 275, 277, 286, 286, 293, 298, 300, 306, 310, 313, 319, 324, 325, 332, 337, 337, 343, 350, 354, 357, 360, 372, 372, 379, 384, 386, 390, 396, 396, 403, 406, 408, 414, 417, 419, 426, 433, 433, 443, 444, 451, 454, 473, 476, 476, 480, 486, 495, 499, 502, 507, 509, 515, 517, 524, 525, 530, 532, 532, 547, 549, 551, 554, 567, 568, 577, 583, 584, 591, 599, 601, 605, 615, 617, 622, 627, 638, 645, 646, 650, 657, 659, 662, 662, 666, 670, 686, 686, 688, 697, 699, 708, 725, 736, 750, 764, 773, 793, 798, 805, 809, 820, 826, 838, 866, 878], "permittivity_that_each_adds": [0.02, 0.02, 0.0, 0.02, 0.03, 0.0, 0.03, 0.01, 0.0, 0.07, 0.01, 0.03, 0.01, 0.0, 0.08, 0.02, 0.01, 0.01, 0.01, 0.0, 0.29, 0.01, 0.0, 0.0, 0.01, 0.05, 0.02, 0.01, 0.0, 0.0, 0.03, 0.04, 0.02, 0.01, 0.0, 0.0, 0.08, 0.01, 0.02, 0.02, 0.01, 0.01, 0.03, 0.15, 0.03, 0.03, 0.09, 0.02, 0.01, 0.37, 0.01, 0.01, 0.54, 0.01, 0.0, 0.01, 0.0, 0.02, 0.2, 0.02, 0.25, 0.19, 0.4, 0.01, 0.0, 0.29, 0.0, 0.14, 0.03, 0.07, 0.07, 0.01, 0.08, 0.1, 0.03, 0.09, 0.05, 0.02, 0.0, 0.02, 0.02, 0.0, 0.11, 0.02, 0.0, 0.03, 0.01, 0.0, 0.02, 0.0, 0.01, 0.04, 0.07, 0.19, 0.0, 0.05, 0.03, 0.0, 0.06, 0.0, 0.12, 0.02, 0.0, 0.0, 0.0, 0.0, 0.04, 0.0, 0.02, 0.0, 0.0, 0.0, 0.03, 0.0, 0.0, 0.03, 0.01, 0.01, 0.0, 0.02], "other_optical_frequencies_cm-1": [], "highest_polar_longitudinal_frequency_cm-1": 920}, "structure": {"cell": {"a": 18.573, "b": 5.679, "c": 8.019, "beta": 114.62}, "sites": [["Mg", "2a", 0, 0, 0], ["Mg", "2a", 0.1724, 0, 0.4174], ["Mg", "2a", 0.5067, 0, 0.755], ["Al", "2a", 0.0913, 0, 0.7106], ["Al", "2a", 0.3333, 0, 0.3383], ["Al", "2a", 0.4166, 0, 0.0467], ["Al", "2a", 0.588, 0, 0.2076], ["Al", "2a", 0.668, 0, 0.672], ["Al", "2a", 0.752, 0, 0.3736], ["Al", "2a", 0.8396, 0, 0.0851], ["Al", "2a", 0.9195, 0, 0.5448], ["Al", "4b", 0.004, 0.2481, 0.3804], ["Al", "4b", 0.1732, 0.2453, 0.0374], ["Al", "4b", 0.3337, 0.242, 0.7231], ["O", "2a", 0.0773, 0, 0.462], ["O", "2a", 0.0963, 0, 0.953], ["O", "2a", 0.2467, 0, 0.1356], ["O", "2a", 0.2669, 0, 0.6333], ["O", "2a", 0.4134, 0, 0.8079], ["O", "2a", 0.4235, 0, 0.2989], ["O", "2a", 0.5816, 0, 0.4526], ["O", "2a", 0.5979, 0, 0.9872], ["O", "2a", 0.7517, 0, 0.1263], ["O", "2a", 0.7557, 0, 0.6238], ["O", "2a", 0.9064, 0, 0.7604], ["O", "2a", 0.9242, 0, 0.3048], ["O", "4b", 0.0005, 0.2216, 0.608], ["O", "4b", 0.0052, 0.2798, 0.151], ["O", "4b", 0.1614, 0.2519, 0.7937], ["O", "4b", 0.1711, 0.2807, 0.279], ["O", "4b", 0.3358, 0.2706, 0.4615], ["O", "4b", 0.3471, 0.2528, 0.9654]], "relaxed_in": "r²SCAN", "starting_structure": "a calculated one from the Materials Project"}, "ground_state": {"method": "r²SCAN", "program": "dft", "energy_above_hull_meV_per_atom": 21, "magnetic_order": "none"}, "notes_on_the_results": {"notes": ["Of the 5.40 that the ions add to the mean permittivity, 0.54 comes from the vibration at 443 cm⁻¹ (kinetic energy 55% O and 37% Al). The lowest vibration that adds 0.1 or more is at 300 cm⁻¹ (36% O, 34% Mg and 31% Al), and adds 0.29. The polar vibrations' mean frequency, weighted by what each adds and taken over inverse squares, is 437 cm⁻¹. That leaves out those under 232 cm⁻¹, which together add only 0.08.", "The lowest optical vibration's kinetic energy is 49% Al and 48% O, and the highest one's 78% O and 20% Al."]}, "run_times": {"this_property": ["r²SCAN DFPT Γ-point phonons, permittivity and Born charges with their ground state (41 atoms, 24 k-points, further k-points of its own for the field's response): 1.9 min on 16 vCPUs (AMD EPYC)."]}}